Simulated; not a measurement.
{"formula": "Ta2O5", "space_group": "C2/c", "property": "a dopant's or impurity's charge states, levels and formation energy", "of": {"defect": "Mo on Ta's site"}, "series": ["Guests on Ta's site in Ta2O5 (C2/c)", "Mo on Ta's site in different crystals"], "results": {"r²SCAN": {"method": {"name": "r²SCAN supercell at one k-point, searched from several starting structures in PBEsol, corrected for its size, and set against HSE06's band edges", "program": "VASP 6.6.1 for the supercells and the alignment of the band edges, and our DFT code for the host's permittivities, gap in HSE06 and competing phases, with our own scripts for the search, the relaxations and the size correction", "known_error": "As it's run here, against 33 measured levels of 4d and 5d metals on a site (21 in Si or Ge), this method was 0.18 eV off on average, or 14% of the gap (35% at worst), and mostly too high, where guessing mid-gap is 26% off. Any that it didn't find in the gap (5) count as at its edge. That passed our mark. The tests of the method as it's run here weren't blind: the calculation, and our rules for which values count, were refined after results on those cases had been seen, though nothing was fitted to them. Formation energies were checked only for 8 interstitial 3d metals in Si, and were 0.43 eV (16%) from measured ones on average, and mostly too low.", "formation_energies": "They are VASP's, all raised by 0.10 eV, which is our DFT code's difference from it on single points at a charge of +1, each with its own elements. That is because VASP's PAW files here are lighter."}, "values": {"host_band_gap_in_HSE06_eV": 4.74, "stable_charges": [1, 0, -1, -2, -3], "transition_levels": [{"charges": "+1/0", "above_valence_band_eV": 3.04, "below_conduction_band_eV": 1.7}, {"charges": "0/-1", "above_valence_band_eV": 3.5, "below_conduction_band_eV": 1.24}, {"charges": "-1/-2", "above_valence_band_eV": 3.66, "below_conduction_band_eV": 1.08}, {"charges": "-2/-3", "above_valence_band_eV": 4.56, "below_conduction_band_eV": 0.18}], "formation_energy_with_fermi_level_at_valence_band_top_eV": {"+1": -2.26, "0": 0.78, "-1": 4.28, "-2": 7.94, "-3": 12.5}, "formation_energy_with_fermi_level_in_mid_gap_eV": 0.11, "growth_for_these_energies": {"favours_the_defect": "most", "chemical_potentials_from_elements_at_0_K_eV": {"Mo": -1.09, "Ta": -4.25}, "in_equilibrium_with": ["solid MoO₂ from the Materials Project", "solid Ta₁₂MoO₃₃ from the Materials Project"]}, "unpaired_electrons": {"+1": 0, "0": 1, "-1": 2, "-2": 3, "-3": 2}, "capture_of_a_carrier": {"charge_before": 0, "captures": "hole", "zero_phonon_line_eV": 3.04, "relaxation_energy_eV": 0.92, "mean_phonon_energy_meV": 83, "huang_rhys_factor": 11.0, "classical_barrier_to_nonradiative_capture_eV": 1.23, "emission_peak_if_radiative_eV": 2.12, "emission_width_at_300_K_eV": 0.68}}, "bader_charges": {"method": "Bader's partition of r²SCAN's density in our DFT code, on VASP's structures and spins, in units of e. They are usually much smaller than formal charges.", "by_the_cell's_charge": {"+1": {"guest": 2.9, "atom_that_it_replaces": 3.05, "nearest_neighbours": [{"element": "O", "count": 4, "mean_charge": -1.06, "in_the_perfect_crystal": -1.2}]}, "0": {"guest": 2.66, "atom_that_it_replaces": 3.05, "nearest_neighbours": [{"element": "O", "count": 4, "mean_charge": -1.11, "in_the_perfect_crystal": -1.2}]}, "−1": {"guest": 2.41, "atom_that_it_replaces": 3.05, "nearest_neighbours": [{"element": "O", "count": 6, "mean_charge": -1.19, "in_the_perfect_crystal": -1.23}]}, "−2": {"guest": 2.13, "atom_that_it_replaces": 3.05, "nearest_neighbours": [{"element": "O", "count": 6, "mean_charge": -1.2, "in_the_perfect_crystal": -1.23}]}, "−3": {"guest": 2.01, "atom_that_it_replaces": 3.05, "nearest_neighbours": [{"element": "O", "count": 6, "mean_charge": -1.2, "in_the_perfect_crystal": -1.23}]}}}, "second_code": {"method": "Our DFT code repeated the stable states in r²SCAN as single points on VASP's structures and spins, with its own PAW files and its own energies of the elements. It then searched each for a lower electronic state, with the spin free and the atoms held. The structures, the band edges, any change in a larger supercell and any hydrogen-like estimate are taken from the first calculation, so those aren't checked.", "levels_above_valence_band": {"(+1/0)": {"VASP_eV": 3.04, "dft_eV": 3.02, "difference_as_percent_of_the_gap": -0.3}, "(0/−1)": {"VASP_eV": 3.5, "dft_eV": 3.48, "difference_as_percent_of_the_gap": -0.5}, "(−1/−2)": {"VASP_eV": 3.66, "dft_eV": 3.64, "difference_as_percent_of_the_gap": -0.5}, "(−2/−3)": {"VASP_eV": 4.56, "dft_eV": 4.56, "difference_as_percent_of_the_gap": 0.1}}, "formation_energy_from_the_elements_in_mid_gap": {"VASP_eV": 3.18, "dft_eV": 3.27, "difference_as_percent": 3.1}, "search_by_charge": {"+1": "It found no state more than 0.05 eV lower.", "0": "It found no state more than 0.05 eV lower.", "−1": "It found no state more than 0.05 eV lower.", "−2": "It found no state more than 0.05 eV lower.", "−3": "It found no state more than 0.05 eV lower."}}, "g0w0": {"method": "Our DFT code ran G₀W₀ from r²SCAN, without spin–orbit coupling, on the host's own cell, with a k-mesh of 3×3×3, and on the defect's closed shells, with the supercell's 70 sites and one k-point. A closed shell's quasiparticle gives the level with the atoms held, and our own code corrects that for the cell's size, taking its charge as a point. VASP's energy of the relaxation that follows is added where an electron leaves, and subtracted where one arrives. A level that takes several electrons at once is the mean of its steps. These levels weren't converged in the cell's size or checked against measurements, and a d or f level can depend strongly on the functional from which G₀W₀ starts.", "host's_gap_eV": 4.9, "levels": {"(+1/0)": {"r²SCAN's_level_as_percent_of_HSE06's_gap": 64, "G₀W₀'s_level_above_its_valence_band_eV": 2.97, "as_percent_of_its_gap": 61, "steps": [{"from_charge": 1, "to_charge": 0, "G₀W₀'s_level_with_the_atoms_held_eV": 3.81, "r²SCAN's_relaxation_energy_eV": 0.84}]}}}}, "HSE06": {"method": {"name": "HSE06 supercell at one k-point, with the atoms relaxed from where r²SCAN left them after a search in PBEsol, and corrected for its size", "program": "Our DFT code, after the semilocal runs in VASP 6.6.1, with our own scripts for the search, the relaxations and the size correction", "known_error": "As it's run here, against 33 measured levels of 4d and 5d metals on a site (21 in Si or Ge), this method was 0.12 eV off on average, or 10% of the gap (32% at worst), and mostly too high, where guessing mid-gap is 26% off. Any that it didn't find in the gap (6) count as at its edge. That passed our mark. The tests of the method as it's run here weren't blind: the calculation, and our rules for which values count, were refined after results on those cases had been seen, though nothing was fitted to them."}, "values": {"host_band_gap_eV": 4.75, "stable_charges": [1, 0, -1, -2, -3], "transition_levels": [{"charges": "+1/0", "above_valence_band_eV": 2.86, "below_conduction_band_eV": 1.89}, {"charges": "0/-1", "above_valence_band_eV": 3.41, "below_conduction_band_eV": 1.34}, {"charges": "-1/-2", "above_valence_band_eV": 3.63, "below_conduction_band_eV": 1.12}, {"charges": "-2/-3", "above_valence_band_eV": 4.69, "below_conduction_band_eV": 0.06}]}}, "DD-RSH-CAM": {"method": {"name": "DD-RSH-CAM supercell at one k-point, with the atoms relaxed from where r²SCAN left them after a search in PBEsol, and corrected for its size", "program": "Our DFT code, after the semilocal runs in VASP 6.6.1, with our own scripts for the search, the relaxations and the size correction", "known_error": "As it's run here, against 31 measured levels of 4d and 5d metals on a site (21 in Si or Ge), this method was 0.17 eV off on average, or 13% of the gap (32% at worst), and mostly too high, where guessing mid-gap is 25% off. Any that it didn't find in the gap (6) count as at its edge. That passed our mark. It gave no value for 2 more. The tests of the method as it's run here weren't blind: the calculation, and our rules for which values count, were refined after results on those cases had been seen, though nothing was fitted to them."}, "values": {"host_band_gap_eV": 5.64, "stable_charges": [1, 0, -1, -2, -3], "transition_levels": [{"charges": "+1/0", "above_valence_band_eV": 3.23, "below_conduction_band_eV": 2.42}, {"charges": "0/-1", "above_valence_band_eV": 3.82, "below_conduction_band_eV": 1.82}, {"charges": "-1/-2", "above_valence_band_eV": 4.06, "below_conduction_band_eV": 1.58}, {"charges": "-2/-3", "above_valence_band_eV": 5.35, "below_conduction_band_eV": 0.3}]}}}, "formation_energy_from_the_elements_in_mid_gap": {"about": "The guest comes from its element at 0 K, and any atom that it replaces returns to its own, so no compound limits their chemical potentials. The Fermi level is in the middle of HSE06's gap, and each method has its own lowest charge there. The elements have r²SCAN's structures and magnetic orders in each method, but for weak moments and moves worth under 0.05 eV, and any change that r²SCAN found in a larger supercell is added in each. Unless it's noted otherwise, the r²SCAN and rev-vdW-DF2 values are VASP's, shifted by our DFT code's difference from it on single points in r²SCAN. The HSE06 value comes from the same code and supercells as its levels, with no dispersion forces. The rev-vdW-DF2 value comes from single points in VASP on r²SCAN's structures and spins, at each charge within 0.5 eV of the lowest in r²SCAN. HSE06's and rev-vdW-DF2's formation energies haven't been checked against measurements. HSE06's value rests on elemental Mo and Ta, and a hybrid is poorly suited to a metal with partly filled d bands.", "r²SCAN": {"program": "VASP, shifted towards our DFT code", "charge": 1, "energy_eV": 3.27}, "HSE06": {"program": "our DFT code", "charge": 1, "energy_eV": 3.5, "by_charge_with_fermi_level_at_valence_band_top_eV": {"+1": 1.13, "0": 3.98, "−1": 7.39, "−2": 11.03, "−3": 15.71}}, "rev-vdW-DF2": {"program": "VASP, shifted towards our DFT code", "charge": 1, "energy_eV": 2.97}, "agreement": {"on_the_sign": "they agree", "spread_eV": 0.53, "spread_as_percent_of_the_mean_size": 16}}, "explaining_quantities": {"about": "These are for the first supercell, and the charges that came out stable, except those whose energy is only an estimate. Each functional relaxes from the last one's structure, and stops once it's predicted to gain under 8 meV more (16 in r²SCAN, after its first step), so distances may be a few hundredths of an Å off its own minimum, or still the last one's. One k-point can split bonds that should be equal, by as much as 6% for a soft centre in a narrow gap, and so a splitting of that size doesn't show a real distortion. A guest's move off its site may be false too. Orbitals are Kohn–Sham ones at the supercell's one k-point, which misses the band edges, and count from that functional's own valence-band top with no correction for the cell's charge, so they aren't transition levels. The nearest atoms needn't all be bonded.", "host_band_edges_on_r²SCAN's_structure_with_the_mean_potentials_aligned": {"r²SCAN": {"valence_band_top_eV": 0.0, "conduction_band_bottom_eV": 3.63}, "HSE06": {"valence_band_top_eV": -0.72, "conduction_band_bottom_eV": 4.02}}, "host_static_permittivity_in_r²SCAN_principal_values": [20.1, 29.1, 47.3], "r²SCAN": {"moments_and_shares": "within VASP's atomic spheres", "nearest_atoms_of_the_replaced_atom_Å": {"O": [1.84, 1.91, 1.99, 1.99, 2.13, 2.16]}, "by_charge": {"+1": {"no_atom_moved_in_this_functional": true, "nearest_atoms_Å": {"O": [1.74, 1.82, 1.9, 1.93, 2.12, 2.14]}, "guest_off_its_site_Å": 0.02, "largest_move_of_a_host_atom_Å": 0.11, "the_cell's_moment_μB": 0, "highest_filled_orbital": {"eV": -0.12, "percent_on_the_guest": 0}, "lowest_empty_orbital": {"eV": 2.73, "percent_on_the_guest": 61}}, "0": {"nearest_atoms_Å": {"O": [1.73, 1.92, 1.96, 2.04, 2.12, 2.13]}, "guest_off_its_site_Å": 0.04, "largest_move_of_a_host_atom_Å": 0.1, "the_cell's_moment_μB": 1, "moment_on_the_guest_μB": 0.8, "highest_filled_orbital": {"eV": 2.04, "percent_on_the_guest": 66}, "lowest_empty_orbital": {"eV": 2.99, "percent_on_the_guest": 60}}, "-1": {"nearest_atoms_Å": {"O": [1.85, 1.96, 1.97, 2.07, 2.12, 2.15]}, "guest_off_its_site_Å": 0.07, "largest_move_of_a_host_atom_Å": 0.06, "the_cell's_moment_μB": 2, "moment_on_the_guest_μB": 1.52, "highest_filled_orbital": {"eV": 2.5, "percent_on_the_guest": 64}, "lowest_empty_orbital": {"eV": 3.05, "percent_on_the_guest": 61}}, "-2": {"nearest_atoms_Å": {"O": [1.95, 1.99, 2.0, 2.1, 2.13, 2.16]}, "guest_off_its_site_Å": 0.11, "largest_move_of_a_host_atom_Å": 0.12, "the_cell's_moment_μB": 3, "moment_on_the_guest_μB": 2.22, "highest_filled_orbital": {"eV": 2.73, "percent_on_the_guest": 67}, "lowest_empty_orbital": {"eV": 3.73, "percent_on_the_guest": 0}}, "-3": {"nearest_atoms_Å": {"O": [1.99, 1.99, 2.05, 2.07, 2.1, 2.15]}, "guest_off_its_site_Å": 0.25, "largest_move_of_a_host_atom_Å": 0.24, "the_cell's_moment_μB": 2, "moment_on_the_guest_μB": 1.76, "highest_filled_orbital": {"eV": 3.11, "percent_on_the_guest": 31}, "lowest_empty_orbital": {"eV": 3.72, "percent_on_the_guest": 2}}}}, "HSE06": {"moments_and_shares": "Hirshfeld's and Voronoi's, in our DFT code", "nearest_atoms_of_the_replaced_atom_Å": {"O": [1.83, 1.91, 1.98, 1.99, 2.12, 2.15]}, "by_charge": {"+1": {"nearest_atoms_Å": {"O": [1.72, 1.8, 1.89, 1.92, 2.13, 2.14]}, "guest_off_its_site_Å": 0.03, "largest_move_of_a_host_atom_Å": 0.12, "the_cell's_moment_μB": 0, "highest_filled_orbital": {"eV": -0.11, "percent_on_the_guest": 0}, "lowest_empty_orbital": {"eV": 3.93, "percent_on_the_guest": 47}}, "0": {"nearest_atoms_Å": {"O": [1.72, 1.92, 1.95, 2.05, 2.11, 2.13]}, "guest_off_its_site_Å": 0.04, "largest_move_of_a_host_atom_Å": 0.11, "the_cell's_moment_μB": 1, "moment_on_the_guest_μB": 0.78, "highest_filled_orbital": {"eV": 1.91, "percent_on_the_guest": 54}, "lowest_empty_orbital": {"eV": 4.22, "percent_on_the_guest": 46}}, "-1": {"nearest_atoms_Å": {"O": [1.85, 1.96, 1.98, 2.09, 2.12, 2.14]}, "guest_off_its_site_Å": 0.08, "largest_move_of_a_host_atom_Å": 0.07, "the_cell's_moment_μB": 2, "moment_on_the_guest_μB": 1.52, "highest_filled_orbital": {"eV": 2.47, "percent_on_the_guest": 55}, "lowest_empty_orbital": {"eV": 4.28, "percent_on_the_guest": 47}}, "-2": {"nearest_atoms_Å": {"O": [1.99, 2.01, 2.03, 2.13, 2.14, 2.15]}, "guest_off_its_site_Å": 0.12, "largest_move_of_a_host_atom_Å": 0.14, "the_cell's_moment_μB": 3, "moment_on_the_guest_μB": 2.29, "highest_filled_orbital": {"eV": 2.78, "percent_on_the_guest": 60}, "lowest_empty_orbital": {"eV": 4.87, "percent_on_the_guest": 1}}, "-3": {"nearest_atoms_Å": {"O": [2.01, 2.03, 2.08, 2.09, 2.13, 2.14]}, "guest_off_its_site_Å": 0.28, "largest_move_of_a_host_atom_Å": 0.26, "the_cell's_moment_μB": 2, "moment_on_the_guest_μB": 1.82, "highest_filled_orbital": {"eV": 3.49, "percent_on_the_guest": 26}, "lowest_empty_orbital": {"eV": 4.86, "percent_on_the_guest": 1}}}}, "DD-RSH-CAM": {"moments_and_shares": "Hirshfeld's and Voronoi's, in our DFT code", "nearest_atoms_of_the_replaced_atom_Å": {"O": [1.82, 1.9, 1.98, 1.99, 2.12, 2.14]}, "by_charge": {"+1": {"nearest_atoms_Å": {"O": [1.7, 1.78, 1.87, 1.91, 2.13, 2.13]}, "guest_off_its_site_Å": 0.03, "largest_move_of_a_host_atom_Å": 0.14, "the_cell's_moment_μB": 0, "highest_filled_orbital": {"eV": -0.12, "percent_on_the_guest": 0}, "lowest_empty_orbital": {"eV": 4.84, "percent_on_the_guest": 46}}, "0": {"nearest_atoms_Å": {"O": [1.7, 1.91, 1.94, 2.05, 2.11, 2.12]}, "guest_off_its_site_Å": 0.05, "largest_move_of_a_host_atom_Å": 0.11, "the_cell's_moment_μB": 1, "moment_on_the_guest_μB": 0.82, "highest_filled_orbital": {"eV": 1.75, "percent_on_the_guest": 53}, "lowest_empty_orbital": {"eV": 5.15, "percent_on_the_guest": 45}}, "-1": {"nearest_atoms_Å": {"O": [1.84, 1.96, 1.99, 2.1, 2.12, 2.13]}, "guest_off_its_site_Å": 0.09, "largest_move_of_a_host_atom_Å": 0.08, "the_cell's_moment_μB": 2, "moment_on_the_guest_μB": 1.58, "highest_filled_orbital": {"eV": 2.29, "percent_on_the_guest": 55}, "lowest_empty_orbital": {"eV": 5.17, "percent_on_the_guest": 47}}, "-2": {"nearest_atoms_Å": {"O": [1.99, 2.01, 2.04, 2.14, 2.14, 2.15]}, "guest_off_its_site_Å": 0.12, "largest_move_of_a_host_atom_Å": 0.15, "the_cell's_moment_μB": 3, "moment_on_the_guest_μB": 2.37, "highest_filled_orbital": {"eV": 2.67, "percent_on_the_guest": 61}, "lowest_empty_orbital": {"eV": 5.77, "percent_on_the_guest": 1}}, "-3": {"nearest_atoms_Å": {"O": [2.01, 2.02, 2.08, 2.09, 2.14, 2.15]}, "guest_off_its_site_Å": 0.24, "largest_move_of_a_host_atom_Å": 0.21, "the_cell's_moment_μB": 2, "moment_on_the_guest_μB": 2.12, "highest_filled_orbital": {"eV": 4.0, "percent_on_the_guest": 14}, "lowest_empty_orbital": {"eV": 5.76, "percent_on_the_guest": 1}}}}}, "structure": {"host": {"relaxed_in": "r²SCAN", "relaxed_by": "our DFT code", "cell": {"a": 12.823, "b": 4.867, "c": 5.535, "beta": 103.8}, "sites": [["Ta", "8f", 0.1403, 0.2463, 0.2657], ["O", "4e", 0, 0.1033, 0.25], ["O", "8f", 0.1103, 0.4453, 0.9752], ["O", "8f", 0.2049, 0.0705, 0.6276]], "starting_structure": "a calculated one from the Open Quantum Materials Database"}, "defect_in_r²SCAN": {"supercell_vectors_Å": [[6.411, -7.301, 0.028], [-7.755, -2.434, 5.341], [-5.068, -7.301, -5.397]], "the_16_nearest_atoms_from_the_guest_by_charge_Å": {"+1": [["O", 0.02, 0.94, -1.46], ["O", -1.69, -0.65, -0.08], ["O", 0.99, -1.48, -0.68], ["O", -0.6, 1.44, 1.12], ["O", 1.85, 0.87, 0.58], ["O", 0.37, -0.86, 1.93], ["Ta", 2.21, 0.03, 2.52], ["O", -1.09, -1.68, -2.77], ["O", -2.85, 1.49, -1.3], ["O", 1.02, 3.3, -0.74], ["O", 2.89, -1.47, 1.42], ["Ta", -3.58, 0.02, -0.19], ["O", -0.66, -3.37, 1.12], ["O", 2.5, 1.56, -2.09], ["Ta", -0.65, -2.39, 2.69], ["Ta", 0.69, -2.4, -2.72]], "0": [["O", 0.03, 0.89, -1.49], ["O", -1.78, -0.74, -0.07], ["O", -0.71, 1.45, 1.12], ["O", 0.99, -1.61, -0.75], ["O", 1.84, 0.86, 0.58], ["O", 0.33, -0.88, 1.92], ["Ta", 2.18, 0.0, 2.51], ["O", -1.13, -1.71, -2.79], ["O", -2.89, 1.45, -1.31], ["O", 0.99, 3.27, -0.74], ["O", 2.84, -1.5, 1.41], ["Ta", -3.54, -0.06, -0.19], ["O", 2.48, 1.54, -2.11], ["O", -0.69, -3.41, 1.11], ["Ta", 0.65, -2.41, -2.68], ["Ta", -0.68, -2.42, 2.66]], "-1": [["O", 0.01, 0.9, -1.61], ["O", -0.73, 1.46, 1.09], ["O", -1.83, -0.71, -0.13], ["O", 1.01, -1.62, -0.8], ["O", 1.85, 0.87, 0.55], ["O", 0.32, -0.91, 1.92], ["Ta", 2.14, 0.0, 2.48], ["O", 2.82, -1.51, 1.37], ["O", -1.16, -1.72, -2.83], ["O", 0.98, 3.29, -0.77], ["O", -2.94, 1.46, -1.34], ["Ta", -3.56, -0.08, -0.23], ["O", 2.49, 1.54, -2.15], ["Ta", -0.71, -2.43, 2.63], ["Ta", 0.62, -2.41, -2.68], ["O", -0.72, -3.42, 1.08]], "-2": [["O", -0.04, 0.98, -1.69], ["O", -0.74, 1.52, 1.06], ["O", -1.86, -0.71, -0.2], ["O", 1.03, -1.61, -0.88], ["O", 1.85, 0.93, 0.5], ["O", 0.3, -0.87, 1.95], ["Ta", 2.1, 0.03, 2.42], ["O", 2.8, -1.46, 1.31], ["O", -1.17, -1.68, -2.88], ["Ta", -3.55, -0.04, -0.3], ["O", 0.97, 3.34, -0.82], ["O", -2.95, 1.51, -1.4], ["O", -0.74, -3.37, 1.03], ["Ta", -0.73, -2.41, 2.59], ["Ta", 0.57, 2.38, -2.72], ["Ta", -0.75, 2.48, 2.59]], "-3": [["O", -0.79, 1.53, 0.99], ["O", -0.1, 1.0, -1.72], ["O", -1.91, -0.68, -0.26], ["O", 1.8, 0.99, 0.27], ["O", 0.94, -1.6, -0.98], ["O", 0.14, -0.92, 1.93], ["Ta", 1.88, 0.07, 2.16], ["O", 2.68, -1.46, 1.17], ["O", -1.24, -1.64, -2.96], ["O", 1.01, 1.62, 3.06], ["Ta", -0.88, -2.45, 2.5], ["O", 0.9, 3.38, -0.93], ["O", -0.86, -3.39, 0.91], ["Ta", -3.6, -0.04, -0.42], ["Ta", -0.86, 2.51, 2.51], ["Ta", 2.71, -2.43, -0.4]]}}}, "notes": {"on all the methods": ["Charges from +1 to −5 were calculated, in a supercell of 70 atoms whose images lie 9.7 Å apart. There, at one mean-value k-point, away from Γ, VASP relaxed 84 defect structures with PBEsol, and then, with r²SCAN, the best at each charge that the defect held. A relaxation stops, often at its first step in the second functional, once it is predicted to gain under 4 meV more in the first or 8 meV in the second (16 after its first step), and that gain is counted. One that runs out of steps may have up to 50 meV left. The size correction (after Kumagai and Oba) uses a static permittivity of 20 to 47 by axis. Of the structures in PBEsol, 20 began from random distortions, at charges of +1, 0, −1, −2 and −3. Where PBEsol left other forms near the best there, the lowest few were relaxed in r²SCAN too. Last, four in PBEsol began from the best structure of a nearby charge. That stage found no clearly lower state that is counted.", "With r²SCAN, VASP also ran the states that are stable or nearly so in a larger supercell, of 168 atoms whose images lie 12.8 Å apart, but at a charge of −3, a carrier that was held in the first cell didn't stay localised there by our test, which can be too strict. So they all keep the first cell's energies, of which that state's is less sure than usual.", "Only the nearest neighbours are listed, so longer bonds may be left out.", "Every value leaves out spin–orbit coupling, which in r²SCAN narrows the host's gap by 0.03 eV (1%).", "The host was relaxed with its symmetry kept. On a coarser k-mesh that both codes took, VASP's gap with the supercell's PAW files differs from our DFT code's in HSE06 by −0.093 eV (−2.0%), and in DD-RSH-CAM by −0.162 eV (−2.9%). The conduction-band bottom is set by our DFT code's gap, so depths below it from VASP's cells would change by as much against VASP's own.", "DD-RSH-CAM's share of exact exchange comes from the electronic permittivity in r²SCAN, and wasn't made self-consistent. Fitted to the screening in the random-phase approximation on r²SCAN's bands, its inverse range is 1.43 Å⁻¹.", "The search can still miss a lower structure. In 91 settled defects of a random sample, twelve further random starting structures at each charge that they held lowered the least energy at some Fermi level by over 0.1 eV in 11, in r²SCAN's first supercell. The median of those falls was 0.4 eV (17% of the gap), and the largest 1.9 eV. Counting unstable charges too, 27 of 424 states fell by over 0.1 eV. This record's values include no such further random structures.", "To scale any error here, 0.1 eV is 2.1% of this crystal's gap in HSE06. The tests and other runs of ours that the methods' notes cite mostly used earlier builds of the programs."], "on r²SCAN": ["Aligned by the mean electrostatic potential, HSE06's valence-band top lies 0.72 eV below r²SCAN's, and its conduction-band bottom 0.39 eV above r²SCAN's, whose gap is 3.63 eV with the supercell's settings. Unless it is said below, a deep level stays put while those edges move, so its depth changes by that edge's shift.", "At a charge of +1, it has 6 O at 1.74 to 2.14 Å, where Ta had 6 O at 1.84 to 2.15 Å. At a charge of 0, with one unpaired electron and 76% of the atoms' spin on one Mo, it has 6 O at 1.73 to 2.13 Å, where Ta had 6 O at 1.84 to 2.15 Å. At a charge of −1, with two unpaired electrons and 81% of the atoms' spin on one Mo, it has 6 O at 1.85 to 2.15 Å, where Ta had 6 O at 1.84 to 2.15 Å. At a charge of −2, with three unpaired electrons and 79% of the atoms' spin on one Mo, it has 6 O at 1.95 to 2.16 Å, where Ta had 6 O at 1.84 to 2.15 Å. At a charge of −3, with two unpaired electrons and 74% of the atoms' spin on one Mo, it has 6 O at 1.99 to 2.15 Å, where Ta had 6 O at 1.84 to 2.15 Å.", "At a charge of 0 the defect can capture a hole from the valence-band top, which frees 3.04 eV. The atoms then move, by 2.0 amu^½ Å in mass-weighted distance, and give 0.92 eV to phonons, so the emission peaks at 2.12 eV. Of that relaxation, 0.34 eV is the correction for the cell's size, mostly for the ions' polarisation beyond it. The motion and its forces are only those within the cell. By the forces that set off that motion, the phonons' mean energy is 83 meV, and so the Huang–Rhys factor is 11. That makes the band 0.65 eV wide at half its height in the cold, and 0.68 eV at 300 K. The two states' parabolas cross 1.2 eV up, which is the classical barrier to capture without light. Any error in HSE06's gap passes into these energies. Stiff modes rule the phonons' mean energy, so the Huang–Rhys factor is a lower bound. This isn't the light of a transition within Mo's own d or f shells, which wasn't calculated. The hole is taken from its band's edge, though by this method it first traps itself in this crystal, by 0.50 eV, which would lower the zero-phonon line by as much. In our tests of an earlier version of this method in GaN, emission peaks were 0.15 to 0.9 eV too low, or 4 to 26% of its gap.", "Where Mo has a partly filled d or f shell, its levels are less sure, since r²SCAN misplaces such a shell. That near the conduction-band bottom, and at so high a charge, (−2/−3) may not lie in the gap at all, given the error of the correction for the cell's size.", "O₂ is taken as no richer than at 1000 K and 1 bar, and all else is at 0 K. With the Fermi level less than 2.26 eV above the valence-band top, or less than 0.77 eV below the conduction-band bottom, its energy is below zero, so it would form until it had pushed the Fermi level back.", "At a charge of −5, where it isn't stable, the last carriers may be the band's own, which only so small a cell holds near the defect. The level (−2/−3) lies inside r²SCAN's own conduction band, and would leave the gap if it moved with that edge to HSE06's. The charge −1 is stable by only 0.08 eV, which is within this method's error, so it may not be stable at all. In such a compound of Ta, HSE06's gap may be too wide as well as too narrow, and the levels' depths err with it. The edges' error also passes into the formation energies of charged states, and of those with a shallow or localised carrier.", "The chemical potentials rest on energies at 0 K in r²SCAN, by our DFT code, of the elements, the host and any competing phases, each relaxed within its symmetry and searched for lower magnetic states in small cells. Those phases were picked from lists of known and predicted crystals by earlier calculations and learned potentials' estimates, so one may have been missed. Unmeasured cells that seem to be only the host with a little of the guest weren't counted.", "The potentials depend on a compound of which our lists have no measured structure. If it isn't really so stable, the defect would usually cost less."], "on HSE06": ["Our DFT code then relaxed the perfect cell and six of the defect's structures in HSE06, on the same lattice. The perfect cell's atoms moved by up to 0.04 Å, which gained 0.10 eV, and the defect's structures were given the same moves beforehand. The valence-band top and the gap of 4.75 eV are HSE06's by our DFT code for the crystal's own cell, whose atoms were relaxed likewise, but on a k-mesh and with its symmetry kept. That widened the gap by 0.01 eV.", "At each structure's end our DFT code searched for a lower electronic state, with the net spin free. The atoms were held in that search, so it can miss a state that is lower only once they have moved. At a charge of −5 it found a state 0.33 eV lower, with a net moment of 0.0 μB, which isn't counted, since a carrier is in a band or a wide orbital there, which gains too much by exchange with itself in so small a cell.", "Counting from the valence-band top, the study from r²SCAN's energies, in HSE06's gap of 4.74 eV on r²SCAN's structure, has (+1/0) at 3.04 eV; (0/−1) at 3.50 eV; (−1/−2) at 3.66 eV; (−2/−3) at 4.56 eV.", "At a charge of +1, it has 6 O at 1.72 to 2.14 Å, where Ta had 6 O at 1.83 to 2.15 Å. At a charge of 0, with one unpaired electron and 72% of the atoms' spin on one Mo, it has 6 O at 1.72 to 2.13 Å, where Ta had 6 O at 1.83 to 2.15 Å. At a charge of −1, with two unpaired electrons and 76% of the atoms' spin on one Mo, it has 6 O at 1.85 to 2.14 Å, where Ta had 6 O at 1.83 to 2.15 Å. At a charge of −2, with three unpaired electrons and 76% of the atoms' spin on one Mo, it has 6 O at 1.99 to 2.15 Å, where Ta had 6 O at 1.83 to 2.15 Å. At a charge of −3, with two unpaired electrons and 72% of the atoms' spin on one Mo, it has 6 O at 2.01 to 2.14 Å, where Ta had 6 O at 1.83 to 2.15 Å, and lies 0.3 Å off the site.", "The defect's own relaxation in HSE06 gained 0.02 eV at +1, 0.01 eV at 0, 0.02 eV at −1, 0.06 eV at −2, 0.08 eV at −3 and 0.12 eV at −5.", "Of that relaxation, 0.37 eV is the correction for the cell's size, mostly for the ions' polarisation beyond it. The motion and its forces are only those within the cell. By the forces that set off that motion, the phonons' mean energy is 84 meV, and so the Huang–Rhys factor is 12. That makes the band 0.70 eV wide at half its height in the cold, and 0.73 eV at 300 K. The two states' parabolas cross 0.77 eV up, which is the classical barrier to capture without light. Any error in HSE06's gap passes into these energies. Stiff modes rule the phonons' mean energy, so the Huang–Rhys factor is a lower bound. This isn't the light of a transition within Mo's own d or f shells, which wasn't calculated. This hybrid's light, as it's calculated here, wasn't checked against measurement.", "Where Mo has a partly filled d or f shell, its levels are less sure, since its starting structures and spins come from semilocal functionals, and a hybrid too can misplace such a shell. That near the conduction-band bottom, and at so high a charge, (−2/−3) may not lie in the gap at all, given the error of the correction for the cell's size.", "The charge −1 is stable by only 0.11 eV, which is within this method's error, so it may not be stable at all. In such a compound of Ta, HSE06's gap may be too wide as well as too narrow, and the levels' depths err with it."], "on DD-RSH-CAM": ["Our DFT code then relaxed the perfect cell and six of the defect's structures in DD-RSH-CAM, on the same lattice. The perfect cell's atoms moved by up to 0.07 Å, which gained 0.39 eV, and the defect's structures were given the same moves beforehand. The valence-band top and the gap of 5.64 eV are DD-RSH-CAM's by our DFT code for the crystal's own cell, whose atoms were relaxed likewise, but on a k-mesh and with its symmetry kept. That widened the gap by 0.02 eV. DD-RSH-CAM's share of exact exchange falls from 100% at short range to 19% at long range, which is the inverse of the crystal's electronic permittivity, and is half way between at 0.3 Å. Where a band edge is made of d levels whose shell isn't full, DD-RSH-CAM's gap can be far too wide: by 1 to 3 eV in the monoxides from MnO to NiO (Liu et al., 2020, J. Phys.: Condens. Matter 32, 015502). In our tests it is 0.7 eV too wide in TiO₂, whose shell is empty, and in LiCoO₂, whose cobalt has no moment, it is 6.5 eV where HSE06 gives 4.2.", "At each structure's end our DFT code searched for a lower electronic state, with the net spin free. The atoms were held in that search, so it can miss a state that is lower only once they have moved. At a charge of −5 it found a state 0.58 eV lower, with a net moment of 0.0 μB, which isn't counted, since a carrier is in a band or a wide orbital there, which gains too much by exchange with itself in so small a cell.", "Counting from the valence-band top, the study from r²SCAN's energies, in HSE06's gap of 4.7 eV, has (+1/0) at 3.04 eV; (0/−1) at 3.50 eV; (−1/−2) at 3.66 eV; (−2/−3) at 4.56 eV. That puts (+1/0) 1.70 eV, (0/−1) 1.24 eV, (−1/−2) 1.08 eV and (−2/−3) 0.18 eV below HSE06's conduction-band bottom.", "At a charge of +1, it has 6 O at 1.70 to 2.13 Å, where Ta had 6 O at 1.82 to 2.14 Å. At a charge of 0, with one unpaired electron and 73% of the atoms' spin on one Mo, it has 6 O at 1.70 to 2.12 Å, where Ta had 6 O at 1.82 to 2.14 Å. At a charge of −1, with two unpaired electrons and 79% of the atoms' spin on one Mo, it has 6 O at 1.84 to 2.13 Å, where Ta had 6 O at 1.82 to 2.14 Å. At a charge of −2, with three unpaired electrons and 79% of the atoms' spin on one Mo, it has 6 O at 1.99 to 2.15 Å, where Ta had 6 O at 1.82 to 2.14 Å. At a charge of −3, with two unpaired electrons and 69% of the atoms' spin on one Mo, it has 6 O at 2.01 to 2.15 Å, where Ta had 6 O at 1.82 to 2.14 Å.", "The defect's own relaxation in DD-RSH-CAM gained 0.04 eV at +1, 0.02 eV at 0, 0.03 eV at −1, 0.10 eV at −2, 0.13 eV at −3 and 0.16 eV at −5.", "Of that relaxation, 0.36 eV is the correction for the cell's size, mostly for the ions' polarisation beyond it. The motion and its forces are only those within the cell. By the forces that set off that motion, the phonons' mean energy is 86 meV, and so the Huang–Rhys factor is 13. That makes the band 0.74 eV wide at half its height in the cold, and 0.77 eV at 300 K. The two states' parabolas cross 0.94 eV up, which is the classical barrier to capture without light. Any error in DD-RSH-CAM's gap passes into these energies. Stiff modes rule the phonons' mean energy, so the Huang–Rhys factor is a lower bound. This isn't the light of a transition within Mo's own d or f shells, which wasn't calculated. This hybrid's light, as it's calculated here, wasn't checked against measurement.", "Where Mo has a partly filled d or f shell, its levels are less sure, since its starting structures and spins come from semilocal functionals, and a hybrid too can misplace such a shell. That near the conduction-band bottom, and at so high a charge, (−2/−3) may not lie in the gap at all, given the error of the correction for the cell's size.", "The charge −1 is stable by only 0.12 eV, which is within this method's error, so it may not be stable at all."]}, "run_times": ["HSE06 single point, with a search for lower states, in our DFT code, 2 runs (70 atoms): 225 to 444 s each on 8 vCPUs (AMD EPYC, Intel Xeon).", "HSE06 relaxation, with a search for lower states, in our DFT code (70 atoms): 16 s on one H200.", "HSE06 band edges of the host in our DFT code (14 atoms): 24 s on 16 vCPUs (AMD EPYC).", "HSE06 relaxation of the host's own cell in our DFT code (14 atoms): 191 s on 8 vCPUs (Intel Xeon).", "HSE06 band edges of the host in our DFT code (14 atoms): 157 s on 8 vCPUs (Intel Xeon).", "HSE06 relaxation, with a search for lower states, in our DFT code, 6 runs (70 atoms): 1,191 to 4,989 s each on 8 vCPUs (Intel Xeon).", "DD-RSH-CAM single point, with a search for lower states, in our DFT code, 2 runs (70 atoms): 395 to 620 s each on 8 vCPUs (AMD EPYC).", "DD-RSH-CAM relaxation, with a search for lower states, in our DFT code, 7 runs (70 atoms): 625 to 5,309 s each on 8 vCPUs (AMD EPYC, Intel Xeon).", "DD-RSH-CAM band edges of the host in our DFT code (14 atoms): 86 s on 16 vCPUs (AMD EPYC).", "DD-RSH-CAM relaxation of the host's own cell in our DFT code (14 atoms): 487 s on 8 vCPUs (Intel Xeon).", "DD-RSH-CAM band edges of the host in our DFT code (14 atoms): 159 s on 8 vCPUs (AMD EPYC).", "HSE06 single point of a reference in our DFT code, 2 runs (1 atoms): 21 to 27 s each on 8 vCPUs (AMD EPYC).", "r²SCAN single point, with a search for lower states, in our DFT code, 6 runs (70 atoms): 41 to 268 s each on 8 vCPUs (AMD EPYC, Intel Xeon).", "r²SCAN single point of a reference in our DFT code, 2 runs (1 atoms): 4 s each on 8 vCPUs (AMD EPYC).", "G₀W₀ of the host in our DFT code (14 atoms): 18 s on 16 vCPUs (AMD EPYC).", "G₀W₀ of a doped supercell in our DFT code (70 atoms): 77 s on 16 vCPUs (AMD EPYC)."]}